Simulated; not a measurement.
{"formula": "CuAlSe2", "space_group": "I-42d", "property": "relaxed structure and ground state", "method": {"name": "B3LYP", "program": "dft", "in_general": "The crystal is relaxed with density functional theory in a plane-wave PAW code, using B3LYP, a hybrid functional that was fitted to molecules, with a fifth of exact exchange, with spin. DFT starts from a learned potential's guess (PET-MAD or PET-OMat) where that lies near the starting structure, and from the starting structure too where the guess goes far. A few collinear magnetic orders are tried wherever a moment survives, and the relaxation keeps the starting symmetry unless such an order lowers it. All this is at 0 K, for perfectly ordered crystals, without zero-point energy, spin–orbit coupling, a Hubbard U or long-range dispersion forces. Here r²SCAN relaxes each crystal first and searches its magnetic orders. B3LYP then relaxes it again on a coarser k-mesh, and its energy is corrected to the usual mesh by the change that r²SCAN shows between the two. In HSE06, where we tested it, that leaves an error of about 2 meV per atom in an insulator, and up to 20 in a metal. Where both functionals give a crystal no moments and a gap of over 0.15 eV, and r²SCAN shows that the coarser mesh displaces its structure, that is corrected in the same way."}, "structure": {"cell": {"a": 5.725, "c": 11.184}, "sites": [["Cu", "4a", 0, 0, 0], ["Al", "4b", 0, 0, 0.5], ["Se", "8d", 0.2611, 0.25, 0.125]], "relaxed_in": "B3LYP", "starting_structure": "a measured one from the Crystallography Open Database", "before_relaxation": {"space_group": "I-42d", "cell": {"a": 5.617, "c": 10.922}, "sites": [["Cu", "4a", 0, 0, 0], ["Al", "4b", 0, 0, 0.5], ["Se", "8d", 0.26, 0.25, 0.125]]}}, "values": {"volume_Å3_per_atom": 22.91, "density_g_per_cm3": 4.5, "formation_energy_eV_per_atom": -0.917, "band_gap_eV": 2.43, "least_direct_gap_eV": 2.43, "magnetic_order": "none"}, "measured": ["Measured at an unlisted temperature: a = 5.617 Å and c = 10.922 Å (Hahn et al., Zeitschrift für anorganische und allgemeine Chemie 271, 153, 1953; COD 1542202). The relaxed volume is 6.4% larger. In the measured cell, the relaxed fractional coordinates put every atom within 0.01 Å of its measured place."], "notes_on_the_results": {"notes": ["Relaxed CuAlSe₂: space group I-42d, 8 atoms in the primitive cell, 22.91 Å³ per atom, 4.50 g/cm³", "Neighbours: Cu has 4 Se at 2.50 Å [CuSe₄ tetrahedron]. Al has 4 Se at 2.42 Å [AlSe₄ tetrahedron]. Se has 2 Al at 2.42 Å and 2 Cu at 2.50 Å.", "Formation energy: −0.917 eV per atom, from fcc Cu (space group Fm-3m), fcc Al (space group Fm-3m) and trigonal Se (space group P3_121).", "Magnetism: no moments.", "r²SCAN had relaxed the crystal to 21.61 Å³ per atom.", "Band gap (B3LYP): 2.43 eV, direct, at Γ. On this structure r²SCAN's gap is 1.28 eV, and direct."]}, "run_times": {"this_calculation": ["r²SCAN single point, 4 runs (8 atoms): from 5 s (32 k-points) to 9 s (256 k-points) on 4 vCPUs, summing to 29 s.", "r²SCAN relaxation (8 atoms, 75 k-points, 4 steps): 11 s on 4 vCPUs (Intel Xeon Platinum 8488C).", "B3LYP relaxation (8 atoms, 32 k-points, 5 steps): 22 s on 16 vCPUs (AMD EPYC).", "r²SCAN single point with band energies, 2 runs (8 atoms, 75 k-points): 5 s (bands at 3 k-points) and 11 s (bands at 38 k-points) on 4 vCPUs.", "B3LYP single point (8 atoms, 75 k-points): 19 s on 16 vCPUs (Intel Xeon).", "Together these used 15 vCPU-minutes."]}}